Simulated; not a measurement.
{"series": "Core levels of the products of the adsorption of HfI4 on monoclinic HfO₂(-111)", "what_changes": "how the surface is ended", "about": "These values are gathered from the members' own records, and the series may have further members that aren't given here. A pair of members is compared in the methods that have both. The methods disagree on it if two put it in opposite orders, each by more than any stated margin, and it's otherwise too close to tell if one is within that margin. Signs are counted likewise. A percentage is null where the mean size is within the margin. Agreement between methods doesn't show that they're right.", "quantities": [{"quantity": "Hf 4f7/2 binding energy from the clean face's vacuum level, in eV", "methods_and_checks": ["Plane-wave PAW DFT in VASP 6.6.1, as the difference of total energies with and without a core hole, corrected on a surface for the hole's periodic images. Each functional takes the same structure, which r²SCAN+rVV10 in our DFT code relaxed, mostly from a learned potential's proposal. Each element's binding energies are tied to one measured line, so the functionals' agreement on their size shows little, and it's their changes between members that test them. The runs have a frozen core, and on our test molecules r²SCAN's 2p shifts of Al, Si, P and S were on average 6 to 7% larger than all-electron PySCF's, by up to 0.6 eV, and some metals' were off by as large a share or more. A small shift whose initial- and final-state parts nearly cancel can be off by a larger one. A member with unlike atoms of an element gives the sort that its note names. Unless the quantity names an element, that atom can be of another element from one member to the next, as the one that binds comes first. Outside metals each face has its own zero, its vacuum level, so a change of binding energy between faces includes that of their potentials, and spectra wouldn't show it as it stands. Members can differ in their site and coverage, and their own records have the known errors."], "members": [{"member": "fluorinated monoclinic HfO₂(-111), with 18.3 F per nm²", "note": "4f7/2 of Hf in HfI3, bonded to 3 I, and to 3 F of the surface; its sort is unchecked against measurements", "r²SCAN": 23.07, "HSE06": 23.17, "PBEsol": 22.68}, {"member": "hydroxylated monoclinic HfO₂(-111), with 2.3 terminal OH and 2.3 bridging OH per nm²", "note": "4f7/2 of Hf in HfI3, bonded to 3 I, and to 3 O of the surface; its sort is unchecked against measurements", "r²SCAN": 21.87, "HSE06": 21.93, "PBEsol": 21.47}], "agreement": {"margin": 0.1, "all methods": {"on_each_member's_sign": {"agree": 2, "disagree": 0}, "on_each_pair's_order": {"agree": 1, "disagree": 0}}, "HSE06 against r²SCAN": {"on_each_member's_sign": {"agree": 2, "disagree": 0}, "on_each_pair's_order": {"agree": 1, "disagree": 0}, "mean_difference": 0.08, "mean_absolute_difference_as_percent_of_the_mean_size": 0.4, "mean_absolute_difference_in_changes_between_members_as_percent_of_their_mean_size": 3.3}, "PBEsol against r²SCAN": {"on_each_member's_sign": {"agree": 2, "disagree": 0}, "on_each_pair's_order": {"agree": 1, "disagree": 0}, "mean_difference": -0.395, "mean_absolute_difference_as_percent_of_the_mean_size": 1.8, "mean_absolute_difference_in_changes_between_members_as_percent_of_their_mean_size": 0.8}}}, {"quantity": "shift from free HfI4's Hf bonded to 4 I, in eV", "methods_and_checks": ["Plane-wave PAW DFT in VASP 6.6.1, as the difference of total energies with and without a core hole, corrected on a surface for the hole's periodic images. Each functional takes the same structure, which r²SCAN+rVV10 in our DFT code relaxed, mostly from a learned potential's proposal. Each element's binding energies are tied to one measured line, so the functionals' agreement on their size shows little, and it's their changes between members that test them. The runs have a frozen core, and on our test molecules r²SCAN's 2p shifts of Al, Si, P and S were on average 6 to 7% larger than all-electron PySCF's, by up to 0.6 eV, and some metals' were off by as large a share or more. A small shift whose initial- and final-state parts nearly cancel can be off by a larger one. A member with unlike atoms of an element gives the sort that its note names. Unless the quantity names an element, that atom can be of another element from one member to the next, as the one that binds comes first. Outside metals each face has its own zero, its vacuum level, so a change of binding energy between faces includes that of their potentials, and spectra wouldn't show it as it stands. Members can differ in their site and coverage, and their own records have the known errors."], "members": [{"member": "fluorinated monoclinic HfO₂(-111), with 18.3 F per nm²", "note": "4f7/2 of Hf in HfI3, bonded to 3 I, and to 3 F of the surface; counted from free HfI4's Hf bonded to 4 I; its sort is unchecked against measurements", "r²SCAN": -0.22, "HSE06": -0.17, "PBEsol": -0.27}, {"member": "hydroxylated monoclinic HfO₂(-111), with 2.3 terminal OH and 2.3 bridging OH per nm²", "note": "4f7/2 of Hf in HfI3, bonded to 3 I, and to 3 O of the surface; counted from free HfI4's Hf bonded to 4 I; its sort is unchecked against measurements", "r²SCAN": -1.42, "HSE06": -1.41, "PBEsol": -1.48}], "agreement": {"margin": 0.1, "all methods": {"on_each_member's_sign": {"agree": 2, "disagree": 0}, "on_each_pair's_order": {"agree": 1, "disagree": 0}}, "HSE06 against r²SCAN": {"on_each_member's_sign": {"agree": 2, "disagree": 0}, "on_each_pair's_order": {"agree": 1, "disagree": 0}, "mean_difference": 0.03, "mean_absolute_difference_as_percent_of_the_mean_size": 3.7, "mean_absolute_difference_in_changes_between_members_as_percent_of_their_mean_size": 3.3}, "PBEsol against r²SCAN": {"on_each_member's_sign": {"agree": 2, "disagree": 0}, "on_each_pair's_order": {"agree": 1, "disagree": 0}, "mean_difference": -0.055, "mean_absolute_difference_as_percent_of_the_mean_size": 6.7, "mean_absolute_difference_in_changes_between_members_as_percent_of_their_mean_size": 0.8}}}, {"quantity": "I 3d5/2 binding energy from the clean face's vacuum level, in eV", "methods_and_checks": ["Plane-wave PAW DFT in VASP 6.6.1, as the difference of total energies with and without a core hole, corrected on a surface for the hole's periodic images. Each functional takes the same structure, which r²SCAN+rVV10 in our DFT code relaxed, mostly from a learned potential's proposal. Each element's binding energies are tied to one measured line, so the functionals' agreement on their size shows little, and it's their changes between members that test them. The runs have a frozen core, and on our test molecules r²SCAN's 2p shifts of Al, Si, P and S were on average 6 to 7% larger than all-electron PySCF's, by up to 0.6 eV, and some metals' were off by as large a share or more. A small shift whose initial- and final-state parts nearly cancel can be off by a larger one. A member with unlike atoms of an element gives the sort that its note names. Unless the quantity names an element, that atom can be of another element from one member to the next, as the one that binds comes first. Outside metals each face has its own zero, its vacuum level, so a change of binding energy between faces includes that of their potentials, and spectra wouldn't show it as it stands. Members can differ in their site and coverage, and their own records have the known errors."], "members": [{"member": "fluorinated monoclinic HfO₂(-111), with 18.3 F per nm²", "note": "3d5/2 of I, bonded to Hf of the surface; its sort is unchecked against measurements", "r²SCAN": 625.16, "HSE06": 625.23, "PBEsol": 625.19}, {"member": "hydroxylated monoclinic HfO₂(-111), with 2.3 terminal OH and 2.3 bridging OH per nm²", "note": "3d5/2 of I in HfI3, bonded to Hf, and to Hf of the surface; its sort is unchecked against measurements", "r²SCAN": 624.44, "HSE06": 624.49, "PBEsol": 624.49}], "agreement": {"margin": 0.1, "all methods": {"on_each_member's_sign": {"agree": 2, "disagree": 0}, "on_each_pair's_order": {"agree": 1, "disagree": 0}}, "HSE06 against r²SCAN": {"on_each_member's_sign": {"agree": 2, "disagree": 0}, "on_each_pair's_order": {"agree": 1, "disagree": 0}, "mean_difference": 0.06, "mean_absolute_difference_as_percent_of_the_mean_size": 0.0, "mean_absolute_difference_in_changes_between_members_as_percent_of_their_mean_size": 2.8}, "PBEsol against r²SCAN": {"on_each_member's_sign": {"agree": 2, "disagree": 0}, "on_each_pair's_order": {"agree": 1, "disagree": 0}, "mean_difference": 0.04, "mean_absolute_difference_as_percent_of_the_mean_size": 0.0, "mean_absolute_difference_in_changes_between_members_as_percent_of_their_mean_size": 2.8}}}, {"quantity": "shift from free HfI4's I bonded to Hf, in eV", "methods_and_checks": ["Plane-wave PAW DFT in VASP 6.6.1, as the difference of total energies with and without a core hole, corrected on a surface for the hole's periodic images. Each functional takes the same structure, which r²SCAN+rVV10 in our DFT code relaxed, mostly from a learned potential's proposal. Each element's binding energies are tied to one measured line, so the functionals' agreement on their size shows little, and it's their changes between members that test them. The runs have a frozen core, and on our test molecules r²SCAN's 2p shifts of Al, Si, P and S were on average 6 to 7% larger than all-electron PySCF's, by up to 0.6 eV, and some metals' were off by as large a share or more. A small shift whose initial- and final-state parts nearly cancel can be off by a larger one. A member with unlike atoms of an element gives the sort that its note names. Unless the quantity names an element, that atom can be of another element from one member to the next, as the one that binds comes first. Outside metals each face has its own zero, its vacuum level, so a change of binding energy between faces includes that of their potentials, and spectra wouldn't show it as it stands. Members can differ in their site and coverage, and their own records have the known errors."], "members": [{"member": "fluorinated monoclinic HfO₂(-111), with 18.3 F per nm²", "note": "3d5/2 of I, bonded to Hf of the surface; counted from free HfI4's I bonded to Hf; its sort is unchecked against measurements", "r²SCAN": -1.13, "HSE06": -1.11, "PBEsol": -1.13}, {"member": "hydroxylated monoclinic HfO₂(-111), with 2.3 terminal OH and 2.3 bridging OH per nm²", "note": "3d5/2 of I in HfI3, bonded to Hf, and to Hf of the surface; counted from free HfI4's I bonded to Hf; its sort is unchecked against measurements", "r²SCAN": -1.86, "HSE06": -1.85, "PBEsol": -1.83}], "agreement": {"margin": 0.1, "all methods": {"on_each_member's_sign": {"agree": 2, "disagree": 0}, "on_each_pair's_order": {"agree": 1, "disagree": 0}}, "HSE06 against r²SCAN": {"on_each_member's_sign": {"agree": 2, "disagree": 0}, "on_each_pair's_order": {"agree": 1, "disagree": 0}, "mean_difference": 0.015, "mean_absolute_difference_as_percent_of_the_mean_size": 1.0, "mean_absolute_difference_in_changes_between_members_as_percent_of_their_mean_size": 1.4}, "PBEsol against r²SCAN": {"on_each_member's_sign": {"agree": 2, "disagree": 0}, "on_each_pair's_order": {"agree": 1, "disagree": 0}, "mean_difference": 0.015, "mean_absolute_difference_as_percent_of_the_mean_size": 1.0, "mean_absolute_difference_in_changes_between_members_as_percent_of_their_mean_size": 4.1}}}, {"quantity": "shift from the substrate's own line, of a surface atom that the species has changed, in eV", "methods_and_checks": ["Plane-wave PAW DFT in VASP 6.6.1, as the difference of total energies with and without a core hole, corrected on a surface for the hole's periodic images. Each functional takes the same structure, which r²SCAN+rVV10 in our DFT code relaxed, mostly from a learned potential's proposal. Each element's binding energies are tied to one measured line, so the functionals' agreement on their size shows little, and it's their changes between members that test them. The runs have a frozen core, and on our test molecules r²SCAN's 2p shifts of Al, Si, P and S were on average 6 to 7% larger than all-electron PySCF's, by up to 0.6 eV, and some metals' were off by as large a share or more. A small shift whose initial- and final-state parts nearly cancel can be off by a larger one. A member with unlike atoms of an element gives the sort that its note names. Unless the quantity names an element, that atom can be of another element from one member to the next, as the one that binds comes first. Outside metals each face has its own zero, its vacuum level, so a change of binding energy between faces includes that of their potentials, and spectra wouldn't show it as it stands. Members can differ in their site and coverage, and their own records have the known errors."], "members": [{"member": "fluorinated monoclinic HfO₂(-111), with 18.3 F per nm²", "note": "4f7/2 of surface Hf bonded to 3 O and 4 F, and to I of the species; its own record has a doubt; its sort is unchecked against measurements. Its energy was slow to settle, probably as electrons drifted into a level that the hole pulls down, so every functional's value may include some or all of that transfer.", "HSE06": 0.49, "PBEsol": 0.39}, {"member": "hydroxylated monoclinic HfO₂(-111), with 2.3 terminal OH and 2.3 bridging OH per nm²", "note": "1s of surface O bonded to H and Hf, and to Hf of the species; its sort is unchecked against measurements", "r²SCAN": 1.31, "HSE06": 1.32, "PBEsol": 1.19}]}]}